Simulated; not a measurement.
{"formula": "Co2GaGe2", "space_group": "C2/c", "property": "Bader charges", "method": {"name": "r²SCAN, with Bader's analysis of the density", "program": "our DFT code", "known_error": "In our tests on over 100 crystals, our DFT code's and VASP's mean charges of an element differed by 0.01 e in the median, and by about 0.3 e at most, in perchlorates, where our DFT code's match a calculation with all the electrons."}, "notes": ["Sites are numbered by element in the order of the structure's list, and are given only where an element's atoms differ by 0.05 e or more.", "A Bader charge is not an oxidation state: in a salt it's usually smaller, and in an alloy it also counts how the atoms share the space.", "Our own script averages the atoms' charges, and gives any maximum of the density on a bond between two like atoms of a non-metal or metalloid to those atoms.", "Electrons between the atoms, as in an electride, count as an atom's unless the density has a maximum there.", "The remaining notes are on the crystal's structure and ground state.", "r²SCAN puts the magnetic metals Cr, Fe and Co too low in energy beside many of their compounds, so one that has been made can seem unstable, most of all where that element is among its competing phases.", "r²SCAN can give a metal moments that are too large, or that the real one lacks, and can choose the wrong order."], "caution": "The crystal's structure or ground state is in some doubt; see the notes after the results.", "values": {"mean_charges_e": {"Co": -0.19, "Ga": 0.37, "Ge": 0.01}, "charges_of_unlike_sites_e": {"Co1": -0.09, "Co2": -0.29}, "mean_basin_volumes_Å3": {"Co": 12.4, "Ga": 14.1, "Ge": 16.2}}, "structure": {"cell": {"a": 8.827, "b": 7.56, "c": 4.712, "beta": 115.04}, "sites": [["Co", "4e", 0, 0.0688, 0.25], ["Co", "4e", 0, 0.7071, 0.25], ["Ga", "4e", 0, 0.3867, 0.25], ["Ge", "8f", 0.2186, 0.1074, 0.1083]], "relaxed_in": "r²SCAN", "starting_structure": "a calculated one from the Alexandria database"}, "ground_state": {"method": "r²SCAN", "program": "our DFT code", "energy_above_hull_meV_per_atom": 130, "magnetic_order": "antiferromagnetic"}, "notes_on_the_results": {"notes": ["The remaining notes are on the crystal's structure and ground state.", "Another structure of this formula, one from Alexandria in space group P-3m1, lies 80 meV per atom below the crystal."]}, "run_times": {"this_property": ["Our DFT code, r²SCAN single point with Bader charges (20 atoms, 350 k-points, spin-polarised): 2.1 min on 16 vCPUs (AMD EPYC)."]}}